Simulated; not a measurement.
{"formula": "MoCrAs4", "space_group": "Cm", "property": "magnetic moments under pressure", "method": {"name": "r²SCAN, from cells of slightly less and more volume with the shape and atoms relaxed, at 0 K", "program": "dft", "known_error": "In our tests of r²SCAN on three strongly magnetic metals, the net moment's fall with pressure was within 12% of the measured one in two of them, but three times too small in YFe₂, and in 29 crystals whose d ln m/d ln V was 1 or more, another meta-GGA found no magnetic order in half, and typically differed by a factor of two in the rest."}, "notes": ["The remaining notes are on the crystal's structure and ground state.", "r²SCAN puts the magnetic metals Cr, Fe and Co too low in energy beside many of their compounds, so one that has been made can seem unstable, most of all where that element is among its competing phases.", "r²SCAN can give a metal moments that are too large, or that the real one lacks, and can choose the wrong order."], "values": {"log_moment_slope_with_log_volume": 2.16, "hydrostatic_bulk_modulus_GPa": 109}, "structure": {"cell": {"a": 9.057, "b": 3.401, "c": 7.575, "beta": 120.39}, "sites": [["Mo", "2a", 0, 0, 0], ["Cr", "2a", 0.3168, 0, 0.4031], ["As", "2a", 0.298, 0, 0.7254], ["As", "2a", 0.5603, 0, 0.297], ["As", "2a", 0.7526, 0, 0.0982], ["As", "2a", 1.0057, 0, 0.6593]], "relaxed_in": "r²SCAN", "starting_structure": "a calculated one from the Open Quantum Materials Database"}, "ground_state": {"method": "r²SCAN", "program": "dft", "energy_above_hull_meV_per_atom": 74, "magnetic_order": "antiferromagnetic"}, "notes_on_the_results": {"notes": ["With 2% less and more volume (steps of 0.02 in ln V), and the shape and atoms relaxed, in the same magnetic order, the pressure changes by +2.29 and −2.06 GPa, which is a bulk modulus of 109 GPa. Each 1% of volume changes a by 0.30%, b by 0.38% and c by 0.34%, and the angles too.", "The integral of the spin density's size, which is 0.54 μB per atom, changes by −4.36% when squeezed and by +4.30% when stretched, so d ln m/d ln V is 2.16."]}, "run_times": {"this_property": ["r²SCAN relaxation in a fixed cell, 7 runs (12 atoms, 462 k-points, spin-polarised): from 31 s (3 steps) to 63 s (6 steps) on 16 vCPUs (AMD EPYC), summing to 6.2 min."]}}